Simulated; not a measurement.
{"material": "YScO₃/La₀.₅Y₀.₅ScO₃ on YScO₃(001)", "family": "junctions of perovskite oxides", "design": {"substrate": "YScO3", "face": "001", "first": "YScO3", "second": "La0.5Y0.5ScO3"}, "junction": "YScO₃/La₀.₅Y₀.₅ScO₃ on YScO₃(001)", "structure": "perovskite", "substrate": "YScO₃", "face": "(001)", "method": {"program": "dft", "version": "0.2.0 for most permittivities and relaxations of superlattices", "settings": "PAW at 520 eV. Each layer is relaxed in r²SCAN as a strained bulk crystal. Its band edges are those of a dielectric-dependent hybrid, which is PBE0 with its share of exact exchange set once to the inverse of the layer's electronic permittivity in r²SCAN. r²SCAN adds the shifts from a finer k-mesh and from spin–orbit coupling. The potentials at the atoms of an r²SCAN superlattice line up the two layers, whose middles are held while the interfaces relax, and the barriers are the mean of its two interfaces'."}, "check_against_measurements": {"summary": "The barrier for holes was compared with five measured junctions (Schafranek et al., 2011; Treske et al., 2015; Baniecki et al., 2017; Kim et al., 2019; Hoffmann et al., 2026), which are too few for a verdict. Two of the five are photoemission values that their authors think 0.3 and 0.4 eV too small, and two more junctions were left out since laboratories disagree. Its mean error was 0.58 eV in a value, more than the measured values' mean size of 0.34 eV, and 0.43 eV in a change between two junctions, which beats predicting no change (0.73 eV) only through one of the five. Two barriers calculated as 1.1 eV were measured as 0.16 and 0.30 eV, and one calculated as −0.54 eV as 0.15 eV. HSE06, which hadn't been chosen beforehand, did better on the same five, with 0.37 eV in a value and 0.16 eV in a change. The barrier for electrons did worse than predicting no change, with a mean error of 1.2 eV on six junctions, whose values were derived from valence offsets and gaps, or from tunnelling fits that their authors call underestimates (Kim et al., 2017 and 2019; Cho et al., 2021). Alloys and the gaps are unchecked.", "properties": {"barrier for holes": {"bar": "missed, with too few cases, an error in a change of 0.43 eV, against a bar of 0.35 and 0.73 for predicting no change, and an error in a value of 0.58 eV, against a bar of 0.17", "least_change_taken_as_resolved": "0.75 eV"}}, "failed": {"barrier for electrons": "an error in a change of 0.83 eV, against a bar of 0.13 and 0.27 for predicting no change"}}, "warnings": "An alloy is one small ordered cell, the interfaces are undoped, and the atoms don't vibrate. Whether a layer could be grown, or would relax its strain, separate or take another structure, is untested. Each bulk layer keeps a centre of inversion, so a ferroelectric is calculated unpolarised. The superlattice's free planes can polarise. In five junctions with a titanate, barring their moves in the plane changed the r²SCAN line-up by up to 0.05 eV. Relaxed in the DFT code's r²SCAN, eleven alloys' lattice constants lay from 0.1% below to 0.8% above the interpolated ones, so an alloy's strains can be out by that much. Two B cations in equal amounts are in rock-salt order, whose gap may be far from a random alloy's. The layers share an AO plane at one interface and a BO₂ plane at the other, and the barriers are the mean of the two. Those planes leave no charge even where the cations' valences differ, so any electron gas is left out.", "definitions": "The barrier for electrons is the second layer's conduction edge less the first's, and that for holes is the first's valence edge less the second's. Of the four methods, the last is the result, and the only one that the check against measurements speaks of. The substrate only sets the lattice in the plane. Strain is positive under tension, against a lattice that in an alloy is interpolated linearly between calculated ones.", "barriers_from_the_first_layer_into_the_second_eV": {"r²SCAN": {"electrons": -0.324, "holes": -0.001}, "HSE06": {"electrons": -0.289, "holes": 0.013}, "dielectric-dependent hybrid": {"electrons": -0.327, "holes": -0.036}, "that hybrid with spin–orbit coupling": {"electrons": -0.322, "holes": -0.041}}, "calculated_alignment": "between straddling and staggered, as one barrier is under 0.1 eV", "layers": [{"material": "YScO₃", "is_an_ordered_model_of_an_alloy": false, "strains_along_the_cell_vectors_in_the_plane_percent": [0.0, 0.0], "principal_strains_in_the_plane_percent": [0.0, 0.0], "strain_along_the_growth_percent": 0.3, "mean_bonds_A": {"Sc–O": 2.1}, "mean_B_O_B_angles_degrees": {"in the plane": 141.5, "across the plane": 136.8}, "electronic_permittivity_r2scan": 4.35, "share_of_exact_exchange": 0.23, "orbitals_of_the_edges_r2scan": {"valence": {"O 2p": 0.987, "Y 4d": 0.008}, "conduction": {"O 2p": 0.058, "Sc 3d": 0.831, "Y 4d": 0.11}}, "gap_eV": {"r²SCAN": 4.918, "HSE06": 6.171, "dielectric-dependent hybrid": 6.722, "that hybrid with spin–orbit coupling": 6.718}, "structure_before_relaxing_A": {"symbols": ["O", "O", "O", "O", "O", "O", "O", "O", "O", "O", "O", "O", "Sc", "Sc", "Sc", "Sc", "Y", "Y", "Y", "Y"], "cell": [[5.574, 0.0, 0.0], [0.0, 5.574, 0.0], [0.0, 0.0, 7.883]], "positions": [[1.25415, 1.53285, -0.197071], [4.04115, 1.25415, 0.197071], [1.53285, 4.31985, -0.197071], [4.31985, 4.04115, 0.197071], [0.278706, 0.0, 1.97075], [2.508294, 2.787, 1.97075], [1.25415, 1.53285, 4.138571], [4.04115, 1.25415, 3.744429], [1.53285, 4.31985, 4.138571], [4.31985, 4.04115, 3.744429], [-0.278706, 0.0, 5.91225], [3.065706, 2.787, 5.91225], [0.0, 0.0, 0.0], [2.787, 2.787, 0.0], [0.0, 0.0, 3.9415], [2.787, 2.787, 3.9415], [2.787, 0.0, 1.97075], [0.0, 2.787, 1.97075], [2.787, 0.0, 5.91225], [0.0, 2.787, 5.91225]]}, "structure_after_relaxing_A": {"symbols": ["O", "O", "O", "O", "O", "O", "O", "O", "O", "O", "O", "O", "Sc", "Sc", "Sc", "Sc", "Y", "Y", "Y", "Y"], "cell": [[5.574, 0.0, 0.0], [0.0, 5.574, 0.0], [0.0, 0.0, 7.906434]], "positions": [[1.086881, 1.703846, 7.373355], [3.873881, 1.083154, 0.53308], [1.700119, 4.490846, 7.373355], [4.487119, 3.870154, 0.53308], [0.717522, 0.310074, 1.976609], [2.069478, 3.097074, 1.976609], [1.086881, 1.703846, 4.486297], [3.873881, 1.083154, 3.420137], [1.700119, 4.490846, 4.486297], [4.487119, 3.870154, 3.420137], [4.856478, -0.310074, 5.929826], [3.504522, 2.476926, 5.929826], [0.0, 0.0, 0.0], [2.787, 2.787, 0.0], [-0.0, 0.0, 3.953217], [2.787, 2.787, 3.953217], [2.878202, -0.311174, 1.976609], [-0.091202, 2.475826, 1.976609], [2.695798, 0.311174, 5.929826], [0.091202, 3.098174, 5.929826]]}}, {"material": "La₀.₅Y₀.₅ScO₃", "is_an_ordered_model_of_an_alloy": true, "strains_along_the_cell_vectors_in_the_plane_percent": [-1.4, -1.4], "principal_strains_in_the_plane_percent": [-1.4, -1.4], "strain_along_the_growth_percent": 1.56, "mean_bonds_A": {"Sc–O": 2.093}, "mean_B_O_B_angles_degrees": {"in the plane": 144.3, "across the plane": 143.9}, "electronic_permittivity_r2scan": 4.5, "share_of_exact_exchange": 0.222, "orbitals_of_the_edges_r2scan": {"valence": {"O 2p": 0.953, "La 5p": 0.012, "La 5d": 0.012, "Y 4d": 0.014}, "conduction": {"O 2p": 0.039, "Sc 3d": 0.685, "La 5d": 0.107, "La 4f": 0.148, "Y 4d": 0.019}}, "gap_eV": {"r²SCAN": 4.594, "HSE06": 5.895, "dielectric-dependent hybrid": 6.359, "that hybrid with spin–orbit coupling": 6.356}, "structure_before_relaxing_A": {"symbols": ["O", "O", "O", "O", "O", "O", "O", "O", "O", "O", "O", "O", "Sc", "Sc", "Sc", "Sc", "La", "Y", "La", "Y"], "cell": [[5.574, 0.0, 0.0], [0.0, 5.574, 0.0], [0.0, 0.0, 8.062796]], "positions": [[1.25415, 1.53285, -0.201559], [4.04115, 1.25415, 0.201559], [1.53285, 4.31985, -0.201559], [4.31985, 4.04115, 0.201559], [0.278716, 0.0, 2.015699], [2.508284, 2.787, 2.015699], [1.25415, 1.53285, 4.232957], [4.04115, 1.25415, 3.82984], [1.53285, 4.31985, 4.232957], [4.31985, 4.04115, 3.82984], [-0.278716, 0.0, 6.047097], [3.065716, 2.787, 6.047097], [0.0, 0.0, 0.0], [2.787, 2.787, 0.0], [0.0, 0.0, 4.031398], [2.787, 2.787, 4.031398], [2.787, 0.0, 2.015699], [0.0, 2.787, 2.015699], [2.787, 0.0, 6.047097], [0.0, 2.787, 6.047097]]}, "structure_after_relaxing_A": {"symbols": ["O", "O", "O", "O", "O", "O", "O", "O", "O", "O", "O", "O", "Sc", "Sc", "Sc", "Sc", "La", "Y", "La", "Y"], "cell": [[5.574, 0.0, 0.0], [0.0, 5.574, 0.0], [0.0, 0.0, 8.119805]], "positions": [[1.092637, 1.700497, 7.58432], [3.911788, 1.127002, 0.445221], [1.662212, 4.446998, 7.674584], [4.481363, 3.873503, 0.535486], [0.53566, 0.299047, 2.029951], [2.092315, 2.929328, 2.029951], [1.092637, 1.700497, 4.595388], [3.911788, 1.127002, 3.614682], [1.662212, 4.446998, 4.505124], [4.481363, 3.873503, 3.524417], [5.03834, -0.299047, 6.089854], [3.481685, 2.644672, 6.089854], [0.0, 0.0, -0.0], [2.787, 2.787, -0.0], [0.0, 0.0, 4.059903], [2.787, 2.787, 4.059903], [2.843263, -0.251702, 2.029951], [-0.102998, 2.507056, 2.029951], [2.730737, 0.251702, 6.089854], [0.102998, 3.066944, 6.089854]]}}], "superlattice": {"thicknesses_A": {"La₀.₅Y₀.₅ScO₃": 22.3, "YScO₃": 25.7}, "atoms_held": [1, 3, 6, 8, 11, 14, 17, 20, 23, 26, 29, 31, 34, 36, 39, 42, 45, 48, 51, 53, 56, 59, 63, 66, 70, 73, 76, 79, 82, 85, 89, 92, 95, 98, 102, 105, 108, 111, 115, 118], "structure_before_relaxing_A": {"symbols": ["O", "O", "O", "O", "O", "O", "O", "O", "O", "O", "O", "O", "O", "O", "O", "O", "O", "O", "O", "O", "O", "O", "O", "O", "O", "O", "O", "O", "O", "O", "O", "O", "O", "Sc", "Sc", "Sc", "Sc", "Sc", "Sc", "Sc", "Sc", "Sc", "Sc", "Sc", "La", "La", "La", "Y", "Y", "Y", "La", "La", "Y", "Y", "Y", "O", "O", "O", "O", "O", "O", "O", "O", "O", "O", "O", "O", "O", "O", "O", "O", "O", "O", "O", "O", "O", "O", "O", "O", "O", "O", "O", "O", "O", "O", "O", "O", "O", "O", "O", "O", "O", "O", "O", "Sc", "Sc", "Sc", "Sc", "Sc", "Sc", "Sc", "Sc", "Sc", "Sc", "Sc", "Sc", "Sc", "Y", "Y", "Y", "Y", "Y", "Y", "Y", "Y", "Y", "Y", "Y", "Y", "Y"], "cell": [[5.574, 0.0, 0.0], [0.0, 5.574, 0.0], [0.0, 0.0, 48.025374]], "positions": [[1.092637, 1.700497, 47.489889], [1.092637, 1.700497, 7.58432], [1.092637, 1.700497, 15.704125], [3.911788, 1.127002, 8.565026], [3.911788, 1.127002, 16.684831], [1.662212, 4.446998, 47.580153], [1.662212, 4.446998, 7.674584], [1.662212, 4.446998, 15.794389], [4.481363, 3.873503, 8.655291], [4.481363, 3.873503, 16.775096], [0.53566, 0.299047, 2.029951], [0.53566, 0.299047, 10.149756], [0.53566, 0.299047, 18.269561], [2.092315, 2.929328, 2.029951], [2.092315, 2.929328, 10.149756], [2.092315, 2.929328, 18.269561], [1.092637, 1.700497, 4.595388], [1.092637, 1.700497, 12.715193], [1.092637, 1.700497, 20.834998], [3.911788, 1.127002, 3.614682], [3.911788, 1.127002, 11.734487], [3.911788, 1.127002, 19.854292], [1.662212, 4.446998, 4.505124], [1.662212, 4.446998, 12.624929], [1.662212, 4.446998, 20.744734], [4.481363, 3.873503, 3.524417], [4.481363, 3.873503, 11.644222], [4.481363, 3.873503, 19.764027], [5.03834, 5.274953, 6.089854], [5.03834, 5.274953, 14.209659], [3.481685, 2.644672, 6.089854], [3.481685, 2.644672, 14.209659], [3.481685, 2.644672, 22.329464], [-0.0, -0.0, -0.0], [-0.0, -0.0, 8.119805], [-0.0, -0.0, 16.23961], [2.787, 2.787, 8.119805], [2.787, 2.787, 16.23961], [-0.0, -0.0, 4.059903], [-0.0, -0.0, 12.179708], [-0.0, -0.0, 20.299513], [2.787, 2.787, 4.059903], [2.787, 2.787, 12.179708], [2.787, 2.787, 20.299513], [2.843263, 5.322298, 2.029951], [2.843263, 5.322298, 10.149756], [2.843263, 5.322298, 18.269561], [5.471002, 2.507056, 2.029951], [5.471002, 2.507056, 10.149756], [5.471002, 2.507056, 18.269561], [2.730737, 0.251702, 6.089854], [2.730737, 0.251702, 14.209659], [0.102998, 3.066944, 6.089854], [0.102998, 3.066944, 14.209659], [0.102998, 3.066944, 22.329464], [1.086881, 1.703846, 23.772993], [1.086881, 1.703846, 31.679427], [1.086881, 1.703846, 39.585861], [3.873881, 1.083154, 24.839152], [3.873881, 1.083154, 32.745586], [3.873881, 1.083154, 40.65202], [3.873881, 1.083154, 0.53308], [1.700119, 4.490846, 23.772993], [1.700119, 4.490846, 31.679427], [1.700119, 4.490846, 39.585861], [4.487119, 3.870154, 24.839152], [4.487119, 3.870154, 32.745586], [4.487119, 3.870154, 40.65202], [4.487119, 3.870154, 0.53308], [0.717522, 0.310074, 26.282681], [0.717522, 0.310074, 34.189115], [0.717522, 0.310074, 42.095549], [2.069478, 3.097074, 26.282681], [2.069478, 3.097074, 34.189115], [2.069478, 3.097074, 42.095549], [1.086881, 1.703846, 28.792369], [1.086881, 1.703846, 36.698803], [1.086881, 1.703846, 44.605237], [3.873881, 1.083154, 27.726209], [3.873881, 1.083154, 35.632643], [3.873881, 1.083154, 43.539077], [1.700119, 4.490846, 28.792369], [1.700119, 4.490846, 36.698803], [1.700119, 4.490846, 44.605237], [4.487119, 3.870154, 27.726209], [4.487119, 3.870154, 35.632643], [4.487119, 3.870154, 43.539077], [4.856478, 5.263926, 22.329464], [4.856478, 5.263926, 30.235898], [4.856478, 5.263926, 38.142332], [4.856478, 5.263926, 46.048766], [3.504522, 2.476926, 30.235898], [3.504522, 2.476926, 38.142332], [3.504522, 2.476926, 46.048766], [-0.0, -0.0, 24.306072], [-0.0, -0.0, 32.212506], [-0.0, -0.0, 40.11894], [2.787, 2.787, 24.306072], [2.787, 2.787, 32.212506], [2.787, 2.787, 40.11894], [2.787, 2.787, -0.0], [-0.0, -0.0, 28.259289], [-0.0, -0.0, 36.165723], [-0.0, -0.0, 44.072157], [2.787, 2.787, 28.259289], [2.787, 2.787, 36.165723], [2.787, 2.787, 44.072157], [2.878202, 5.262826, 26.282681], [2.878202, 5.262826, 34.189115], [2.878202, 5.262826, 42.095549], [5.482798, 2.475826, 26.282681], [5.482798, 2.475826, 34.189115], [5.482798, 2.475826, 42.095549], [2.695798, 0.311174, 22.329464], [2.695798, 0.311174, 30.235898], [2.695798, 0.311174, 38.142332], [2.695798, 0.311174, 46.048766], [0.091202, 3.098174, 30.235898], [0.091202, 3.098174, 38.142332], [0.091202, 3.098174, 46.048766]]}, "structure_after_relaxing_A": {"symbols": ["O", "O", "O", "O", "O", "O", "O", "O", "O", "O", "O", "O", "O", "O", "O", "O", "O", "O", "O", "O", "O", "O", "O", "O", "O", "O", "O", "O", "O", "O", "O", "O", "O", "Sc", "Sc", "Sc", "Sc", "Sc", "Sc", "Sc", "Sc", "Sc", "Sc", "Sc", "La", "La", "La", "Y", "Y", "Y", "La", "La", "Y", "Y", "Y", "O", "O", "O", "O", "O", "O", "O", "O", "O", "O", "O", "O", "O", "O", "O", "O", "O", "O", "O", "O", "O", "O", "O", "O", "O", "O", "O", "O", "O", "O", "O", "O", "O", "O", "O", "O", "O", "O", "O", "Sc", "Sc", "Sc", "Sc", "Sc", "Sc", "Sc", "Sc", "Sc", "Sc", "Sc", "Sc", "Sc", "Y", "Y", "Y", "Y", "Y", "Y", "Y", "Y", "Y", "Y", "Y", "Y", "Y"], "cell": [[5.574, 0.0, 0.0], [0.0, 5.574, 0.0], [0.0, 0.0, 48.025374]], "positions": [[1.162995, 1.656849, 47.472553], [1.092637, 1.700497, 7.58432], [1.085116, 1.705053, 15.718842], [3.911788, 1.127002, 8.565026], [3.908698, 1.125192, 16.685039], [1.721124, 4.487374, 47.525395], [1.662212, 4.446998, 7.674584], [1.657858, 4.443611, 15.790771], [4.481363, 3.873503, 8.655291], [4.47538, 3.875781, 16.779154], [0.544618, 0.287789, 2.035851], [0.53566, 0.299047, 10.149756], [0.545609, 0.289286, 18.276395], [2.09903, 2.938146, 2.020659], [2.092315, 2.929328, 10.149756], [2.09795, 2.940336, 18.291404], [1.081523, 1.706336, 4.582312], [1.092637, 1.700497, 12.715193], [1.162901, 1.65793, 20.874201], [3.905495, 1.121831, 3.62546], [3.911788, 1.127002, 11.734487], [3.947438, 1.143318, 19.817577], [1.6578, 4.444007, 4.511495], [1.662212, 4.446998, 12.624929], [1.719383, 4.487247, 20.822483], [4.476342, 3.872951, 3.531948], [4.481363, 3.873503, 11.644222], [4.546651, 3.842131, 19.791023], [5.037604, 5.274883, 6.092507], [5.03834, 5.274953, 14.209659], [3.477985, 2.644653, 6.089854], [3.481685, 2.644672, 14.209659], [3.517052, 2.485987, 22.310341], [0.002032, 0.006926, -0.008043], [0.0, 0.0, 8.119805], [-0.000259, -0.005273, 16.245358], [2.787, 2.787, 8.119805], [2.784216, 2.788972, 16.24842], [-0.001374, -0.006238, 4.061577], [0.0, 0.0, 12.179708], [0.001502, 0.006622, 20.326338], [2.783282, 2.788166, 4.057978], [2.787, 2.787, 12.179708], [2.821307, 2.795277, 20.32681], [2.843722, 5.32722, 2.024252], [2.843263, 5.322298, 10.149756], [2.846031, 5.329103, 18.286743], [5.476439, 2.494311, 2.062308], [5.471002, 2.507056, 10.149756], [5.474176, 2.49581, 18.251789], [2.731576, 0.252018, 6.089094], [2.730737, 0.251702, 14.209659], [0.100664, 3.066438, 6.09132], [0.102998, 3.066944, 14.209659], [0.108345, 3.086642, 22.270561], [1.085217, 1.700141, 23.740504], [1.086881, 1.703846, 31.679427], [1.088575, 1.702864, 39.58512], [3.869673, 1.085816, 24.8147], [3.873881, 1.083154, 32.745586], [3.876388, 1.085059, 40.653649], [3.947031, 1.140306, 0.498145], [1.681187, 4.478261, 23.72347], [1.700119, 4.490846, 31.679427], [1.701827, 4.492003, 39.586579], [4.46764, 3.884671, 24.838057], [4.487119, 3.870154, 32.745586], [4.489119, 3.868864, 40.647078], [4.549908, 3.837783, 0.522283], [0.718819, 0.311282, 26.260968], [0.717522, 0.310074, 34.189115], [0.716768, 0.309771, 42.099924], [2.063224, 3.101298, 26.266048], [2.069478, 3.097074, 34.189115], [2.064187, 3.099564, 42.095315], [1.090657, 1.701812, 28.786807], [1.086881, 1.703846, 36.698803], [1.081693, 1.702123, 44.609502], [3.880484, 1.088956, 27.707572], [3.873881, 1.083154, 35.632643], [3.866257, 1.081633, 43.545241], [1.701427, 4.491164, 28.785849], [1.700119, 4.490846, 36.698803], [1.683596, 4.479895, 44.626921], [4.487469, 3.871905, 27.716058], [4.487119, 3.870154, 35.632643], [4.470366, 3.88061, 43.522373], [4.855971, 5.256547, 22.293296], [4.857938, 5.264423, 30.228963], [4.856478, 5.263926, 38.142332], [4.856009, 5.255743, 46.056209], [3.50424, 2.476281, 30.229458], [3.504522, 2.476926, 38.142332], [3.517526, 2.484006, 46.039173], [-0.005088, -0.004358, 24.278595], [0.0, 0.0, 32.212506], [0.001651, -0.000118, 40.119924], [2.783948, 2.790723, 24.283057], [2.787, 2.787, 32.212506], [2.786673, 2.787618, 40.118612], [2.822129, 2.794299, -0.008289], [0.003419, 0.00052, 28.24652], [0.0, 0.0, 36.165723], [-0.006051, -0.005101, 44.076835], [2.786393, 2.78801, 28.247807], [2.787, 2.787, 36.165723], [2.783784, 2.78989, 44.072544], [2.884752, 5.265377, 26.269143], [2.878202, 5.262826, 34.189115], [2.880767, 5.263896, 42.092085], [5.476812, 2.477583, 26.263888], [5.482798, 2.475826, 34.189115], [5.480119, 2.476297, 42.097819], [2.687544, 0.318096, 22.305345], [2.695393, 0.310367, 30.232987], [2.695798, 0.311174, 38.142332], [2.690323, 0.317682, 46.043801], [0.091427, 3.097247, 30.230161], [0.091202, 3.098174, 38.142332], [0.106141, 3.086773, 46.079638]]}}, "run_times": ["r²SCAN relaxation of a strained layer in the DFT code, 4 runs (20 atoms): 25 to 108 s each on 16 vCPUs (AMD EPYC, Intel Xeon).", "r²SCAN bands and permittivity of a strained layer in the DFT code, 2 runs (20 atoms): 109 to 201 s each on 16 vCPUs (AMD EPYC, Intel Xeon).", "r²SCAN, HSE06, dielectric-dependent hybrid and spin–orbit levels of a strained layer in the DFT code, 2 runs (20 atoms): 176 to 239 s each on 16 vCPUs (AMD EPYC).", "r²SCAN relaxation of the superlattice (120 atoms): 225 s on 16 vCPUs (AMD EPYC)."]}